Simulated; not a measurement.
{"reaction": "ScCl2Br → ScCl2 + Br", "what": "Loss of Br from bromodichloroscandium as a radical, in the gas", "about": "Each species is calculated as one uncharged molecule in vacuum, in its lowest form found, whatever its form in a real solid, liquid or vapour. Molecules are chosen to fill series, and some have never been made.", "series": ["Loss of Br from MCl2Br as a radical, in the gas", "Loss of X from ScCl2X as a radical, in the gas", "Loss of Br from ScBrZ2 as a radical, in the gas"], "method": {"program": "The DFT code, in Gaussian basis sets, with all electrons and scalar relativity (X2C).", "structures": "Shapes, conformers and spins were searched with the learned potential OrbMol-v2. The lowest few of each spin were then relaxed in PBE0-D3(BJ), which also gave the harmonic vibrations. That used x2c-TZVPPall on C and H, and the energies' basis on other atoms.", "energies": "Single points on those structures, each with a search for lower electronic states, in x2c-TZVPPall (quadruple zeta from K on) with added diffuse functions, and with no counterpoise correction. Open shells are unrestricted, and so is a singlet where that lowers it. Each species has the spin that is lowest in ωB97M-V, which is the main method. ωB97M(2) is a double hybrid. Its second-order term can fail badly for a partly filled d shell, above all in the first row.", "CCSD(T)": "On restricted Hartree–Fock orbitals, in x2c-TZVPPall, plus MP2's change on going to x2c-QZVPPall with added diffuse functions. Hf to Hg instead have cc-pwCVTZ-PP and cc-pwCVQZ-PP, with core potentials. The valence is correlated, with any shells just under it, and the rest is frozen. It isn't extrapolated to a complete basis.", "thermal_terms": "An ideal gas at 1 bar, of rigid rotors with PBE0-D3(BJ)'s unscaled harmonic vibrations. The entropy of modes under about 100 cm⁻¹ is damped by Grimme's formula. Only one conformer counts, so entropies and free energies of floppy molecules are rough. All the methods share these terms, and the spin–orbit shift.", "charges_and_bond_orders": "Intrinsic charges and spin populations come from the DFT code's own form of intrinsic atomic orbitals, and bond orders are Wiberg–Mayer indices in similar orbitals.", "spin_orbit_coupling": "Only degenerate radicals' first-order lowering is counted, from their PBE0 orbitals, or for a free atom from the DFT code's built-in PBE atom."}, "check_against_measurements": "This reaction counts as unchecked, as the check had too few cases like it. On 30 measured transition metals' bond enthalpies (nearly all to F, Cl or methyl, and none of them to Zr or Hf), ωB97M-V is off by a mean of 18 kJ/mol (4.8%), and passes the marks that were set beforehand.", "check_of_the_search": "Of 139 random reactions that were searched again, with 2.5 times the effort and other random starts, 0 of 263 species and 2 of 32 saddles came out over 4 kJ/mol lower. The largest fall in a barrier was 41 kJ/mol (13%). The reaction enthalpies moved by a mean of 0.1 kJ/mol (0.04%). That leaves out 1 whose repeat hadn't ended.", "products_less_reactants": {"enthalpy_at_298_K_kJ_per_mol": {"ωB97M-V": 414.1, "PBE0-D3(BJ)": 426.4, "r²SCAN-D4": 438.2, "ωB97M(2)": 430.7, "CCSD(T)": 436.7}, "agreement": "The 5 values agree on its sign. They span 24 kJ/mol, or 6% of ωB97M-V's.", "its_parts_kJ_per_mol": {"ωB97M-V electronic energy": 431.6, "spin–orbit shift": -15.4, "PBE0-D3(BJ) zero-point energy": -3.4, "heating to 298 K": 1.3}, "PBE0-D3(BJ)_entropy_at_298_K_J_per_mol_K": 126, "ωB97M-V_Gibbs_energy_at_1_bar_kJ_per_mol": {"298 K": 377, "500 K": 350, "700 K": 323}, "D3(BJ)_dispersion's_part_of_PBE0's_value_kJ_per_mol": 6.4}, "the_broken_bond_in_PBE0-D3(BJ)": {"ligand": "Br", "distances_Å": {"Sc–Br": 2.421}, "bond_order": 0.96, "relaxed_force_constant_N_per_m": 187, "ligand's_intrinsic_charge_e": -0.42, "ligand's_Bader_charge_e": -0.65, "electronic_energy_to_part_the_unrelaxed_fragments_kJ_per_mol": 446, "their_relaxation_afterwards_kJ_per_mol": {"the rest": -3, "the ligand": 0}}, "ceilings_on_the_rate": {"method": "A rough ceiling, as no path was searched: the equilibrium constant, times the rate at which the two products would rejoin if every collision of hard spheres 5 Å across did so, and at most kT/h. A barrier to rejoining, a change of spin or the need to line up makes the real rate lower, perhaps by powers of ten. It's the forward rate alone, in the high-pressure limit, so a small molecule at a reactor's pressure can be far slower, and a surface far faster. The rates aren't checked against measurements, and an error of 10 kJ/mol changes one 8-fold at 300 °C. The methods share their entropies, whose error can be tenfold too, and isn't in the spread.", "200 °C": {"log10_of_the_rate_per_s": {"ωB97M-V": -29.3, "PBE0-D3(BJ)": -30.6, "r²SCAN-D4": -31.9, "ωB97M(2)": -31.1, "CCSD(T)": -31.8}, "spread_across_methods_in_powers_of_ten": 2.7, "in_ωB97M-V": {"set_by": "the products' parting", "ΔH_kJ_per_mol": 414, "log10_of_the_prefactor_of_exp(−ΔH/RT)_per_s": 16.4}}, "300 °C": {"log10_of_the_rate_per_s": {"ωB97M-V": -21.3, "PBE0-D3(BJ)": -22.4, "r²SCAN-D4": -23.5, "ωB97M(2)": -22.8, "CCSD(T)": -23.3}, "spread_across_methods_in_powers_of_ten": 2.2, "in_ωB97M-V": {"set_by": "the products' parting", "ΔH_kJ_per_mol": 413, "log10_of_the_prefactor_of_exp(−ΔH/RT)_per_s": 16.4}}, "400 °C": {"log10_of_the_rate_per_s": {"ωB97M-V": -15.7, "PBE0-D3(BJ)": -16.6, "r²SCAN-D4": -17.5, "ωB97M(2)": -17.0, "CCSD(T)": -17.4}, "spread_across_methods_in_powers_of_ten": 1.9, "in_ωB97M-V": {"set_by": "the products' parting", "ΔH_kJ_per_mol": 413, "log10_of_the_prefactor_of_exp(−ΔH/RT)_per_s": 16.4}}}, "species": [{"species": "ScCl2Br", "name": "bromodichloroscandium", "formula": "BrCl2Sc", "spin": "singlet", "starts_relaxed": {"by the learned potential": 16, "by DFT, until clearly higher": 3}, "in_PBE0-D3(BJ)": {"bonds_to_the_centre": [{"ligand": "Cl", "count": 2, "distances_Å": {"Sc–Cl": 2.267}, "bond_order": 0.95, "relaxed_force_constant_N_per_m": 221, "ligand's_intrinsic_charge_e": -0.43}, {"ligand": "Br", "count": 1, "distances_Å": {"Sc–Br": 2.421}, "bond_order": 0.96, "relaxed_force_constant_N_per_m": 187, "ligand's_intrinsic_charge_e": -0.42}], "angles_degrees": {"Br–Sc–Cl": [120], "Cl–Sc–Cl": [120]}, "centre's_charge_e": {"intrinsic": 1.29, "Bader": 1.98}, "dipole_moment_D": 0.04, "highest_filled_level_eV": -8.81, "orbital_gap_eV": 5.6, "zero_point_energy_kJ_per_mol": 8.6, "entropy_at_298_K_J_per_mol_K": 349, "strongest_harmonic_infrared_bands_[cm⁻¹,km/mol]": [[288, 11], [440, 153], [480, 183]], "atoms_Å": "Sc 0.000 0.000 0.000; Cl -0.484 -0.123 -2.211; Cl 1.623 1.413 0.713; Br -1.218 -1.358 1.591"}}, {"species": "ScCl2", "name": "scandium dichloride", "formula": "Cl2Sc", "spin": "doublet", "⟨S²⟩_in_ωB97M-V": 0.751, "starts_relaxed": {"by the learned potential": 8, "by DFT, until clearly higher": 3}, "in_PBE0-D3(BJ)": {"bonds_to_the_centre": [{"ligand": "Cl", "count": 2, "distances_Å": {"Sc–Cl": 2.284}, "bond_order": 0.89, "relaxed_force_constant_N_per_m": 189, "ligand's_intrinsic_charge_e": -0.49}], "angles_degrees": {"Cl–Sc–Cl": [135]}, "centre's_charge_e": {"intrinsic": 0.98, "Bader": 1.46}, "centre's_intrinsic_spin_population": 1.03, "dipole_moment_D": 3.52, "highest_filled_level_eV": -5.46, "orbital_gap_eV": 2.85, "zero_point_energy_kJ_per_mol": 5.2, "entropy_at_298_K_J_per_mol_K": 300, "strongest_harmonic_infrared_bands_[cm⁻¹,km/mol]": [[350, 75], [462, 177]], "atoms_Å": "Sc 0.000 0.000 0.000; Cl 2.242 -0.283 -0.335; Cl -1.872 -0.150 -1.300"}}, {"species": "Br", "name": "bromine atom", "formula": "Br", "smiles": "[Br]", "spin": "doublet", "⟨S²⟩_in_ωB97M-V": 0.752}], "run_times": ["search over shapes, conformers and spins, with the learned potential OrbMol-v2, 2 runs (3 to 4 atoms): 9 to 13 s each on 4 vCPUs (AMD EPYC).", "PBE0-D3(BJ) relaxations and vibrations, in the DFT code, 3 runs (1 to 4 atoms): 7 to 293 s each on 4 vCPUs (AMD EPYC, Intel Xeon).", "single points in four functionals, with PBE0's charges and bond orders, in the DFT code, 3 runs (1 to 4 atoms): 12 to 111 s each on 4 vCPUs (AMD EPYC, Intel Xeon).", "CCSD(T) in a triple-zeta basis, and MP2 in a quadruple-zeta one, in the DFT code (4 atoms): 36 s on 8 vCPUs (AMD EPYC).", "CCSD(T) in a triple-zeta basis, and MP2 in a quadruple-zeta one, in the DFT code, 2 runs (1 to 3 atoms): 4 to 61 s each on 4 vCPUs (AMD EPYC).", "PBE0-D3(BJ) single points of the two unrelaxed fragments, in the DFT code (3 atoms): 11 s on 4 vCPUs (AMD EPYC)."]}